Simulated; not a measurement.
{"material": "amorphous Al₀.₅B₀.₅O₀.₃₃N₀.₇₈ on Si", "family": "amorphous insulators on silicon, germanium and other cubic channels", "design": {"channel": "Si", "host": "Al", "guest": "B", "share": 0.5, "nitrogen": 0.7}, "what": "one periodic stack of amorphous Al₀.₅B₀.₅O₀.₃₃N₀.₇₈ and Si(001), with two interfaces", "formula": "Al39B39N70O28Si88", "method": "A stack is periodic, with two abrupt interfaces on Si(001), and has no native oxide, interlayer, hydrogen or fixed charge. The insulator has just enough extra anions to take the electrons of the faces' cut bonds. The insulator was melted and quenched between the faces by the learned potential PET-MAD, with every mass set to 25 u, under restraints that keep the channel whole, its back bonds free of anions, the anions apart and the film unpolarised. Then r²SCAN relaxed it for up to about eight steps at one k-point, with the channel's inner planes held, and lined up the two sides by the potentials at their atoms. The insulator's edges are medians over 6 cells of the glass alone, which PET-MAD quenched and r²SCAN relaxed. They are from PBE0 with 1/ε∞ of exact exchange, in one snapshot of PET-MAD's zero-point and 300 K vibrations. The channel's edges are HSE06's at r²SCAN's lattice, with the valence edge raised as spin–orbit coupling raises r²SCAN's. The code is our DFT code, but for the channel's lattice and spin–orbit shift and the glass's ε∞, which are VASP's.", "check_against_measurements": {"summary": "This method failed its check, against internal photoemission from one group on 12 channels and photoemission from seven groups on silicon. Between channels, a change in the insulator's conduction edge over the channel's valence edge was 0.68 eV off (root mean square), where 0.5 was allowed and predicting no change gives 0.70. A change of insulator was 0.69 eV off for electrons, against 0.64, and 0.87 for holes, against 0.92. Without silica, both were about twice as far off as predicting no change. Against internal photoemission, the conduction edges of insulators other than silica lay 0.5 eV too low on silicon, on average, and 0.5 eV too high on germanium. Barriers for holes were 0.7 eV too high on average, and Al₂O₃'s and HfO₂'s on silicon 0.9 to 2.3 eV too high. Nine of the alloy channels weren't compared, SiGe among them. The channel's gap, which the barrier for electrons subtracts, is unchecked, as are the density, the permittivity and the bonds.", "properties": {}}, "caveats": ["The potential feels no long-range field, and it sets where the ions near the interface end up, and so the interface's dipole. Melting eight pairs again in r²SCAN moved their mean barriers by up to 0.7 eV, and the standard errors leave that out.", "A stack has a gap if r²SCAN gives it over 0.3 eV at its one k-point. The others are averaged in, and the mean is unsound if they are the majority.", "By our own rule, a cell is partly crystallised if its cations' strongest Bragg peak is over half a perfect crystal's. Glassy ones have 0.15 to 0.4 of it, and some lie between.", "The hybrid's gaps of these glasses can miss those of real films by about 2 eV either way. Silica's is 9.9 eV against a measured 8.9 (Afanas'ev and Stesmans, 2000)."], "against_photoemission": "This very pair wasn't compared. In the check's AlN on Si, the insulator's conduction edge over the channel's valence edge is 1.70 eV below one group's measured value, and the barrier for holes is 0.53 eV below what follows from that group's gap of the insulator. Nitrogen moves the valence edge, and this design may miss by another amount.", "this_stack": {"electron_barrier_ev": 2.567, "hole_barrier_ev": 1.586, "r2scan_gap_at_one_k_point_ev": 0.047}, "mean_of_all_stacks": {"electron_barrier_ev": 2.005, "hole_barrier_ev": 2.148, "percent_with_a_gap": 60.0}, "partly_crystallised": false, "strongest_bragg_peak_of_the_cations": 0.136, "mean_atom_of_the_channel_faces": {"bonds_to_insulator_anions": 1.75, "bonds_to_insulator_cations": 0.188, "bonds_along_the_face": 0.125, "share_with_under_four_bonds": 0.125}, "largest_force_left_ev_angstrom": 0.236, "quench_ps": 13.8, "structure_from_learned_potential": {"lattice_angstrom": [[10.88, 0.0, 0.0], [0.0, 10.88, 0.0], [0.0, 0.0, 32.395]], "sites_fractional": [["Si", 0.9951, 0.9812, 0.4148], ["Si", 0.2548, 0.2635, 0.4234], ["Si", 0.9919, 0.479, 0.4293], ["Si", 0.2673, 0.7865, 0.4274], ["Si", 0.4762, 0.9648, 0.4097], ["Si", 0.7928, 0.2817, 0.4097], ["Si", 0.4728, 0.4695, 0.4241], ["Si", 0.7771, 0.7786, 0.4173], ["Si", 0.1211, 0.3772, 0.3805], ["Si", 0.3675, 0.1243, 0.3801], ["Si", 0.1333, 0.8698, 0.3758], ["Si", 0.3667, 0.6245, 0.3851], ["Si", 0.6242, 0.3787, 0.3797], ["Si", 0.8778, 0.1184, 0.3751], ["Si", 0.6318, 0.8724, 0.3744], ["Si", 0.8807, 0.6174, 0.3828], ["Si", 0.0027, 0.252, 0.3361], ["Si", 0.2497, 0.0004, 0.335], ["Si", 0.0005, 0.7443, 0.3373], ["Si", 0.2498, 0.5018, 0.3383], ["Si", 0.5004, 0.2481, 0.3377], ["Si", 0.7494, 0.002, 0.3335], ["Si", 0.4947, 0.7415, 0.338], ["Si", 0.7514, 0.5033, 0.3375], ["Si", 0.125, 0.125, 0.2939], ["Si", 0.375, 0.375, 0.2939], ["Si", 0.125, 0.625, 0.2939], ["Si", 0.375, 0.875, 0.2939], ["Si", 0.625, 0.125, 0.2939], ["Si", 0.875, 0.375, 0.2939], ["Si", 0.625, 0.625, 0.2939], ["Si", 0.875, 0.875, 0.2939], ["Si", 0.0, 0.0, 0.2519], ["Si", 0.25, 0.25, 0.2519], ["Si", 0.0, 0.5, 0.2519], ["Si", 0.25, 0.75, 0.2519], ["Si", 0.5, 0.0, 0.2519], ["Si", 0.75, 0.25, 0.2519], ["Si", 0.5, 0.5, 0.2519], ["Si", 0.75, 0.75, 0.2519], ["Si", 0.125, 0.375, 0.2099], ["Si", 0.375, 0.125, 0.2099], ["Si", 0.125, 0.875, 0.2099], ["Si", 0.375, 0.625, 0.2099], ["Si", 0.625, 0.375, 0.2099], ["Si", 0.875, 0.125, 0.2099], ["Si", 0.625, 0.875, 0.2099], ["Si", 0.875, 0.625, 0.2099], ["Si", 0.0, 0.25, 0.1679], ["Si", 0.25, 0.0, 0.1679], ["Si", 0.0, 0.75, 0.1679], ["Si", 0.25, 0.5, 0.1679], ["Si", 0.5, 0.25, 0.1679], ["Si", 0.75, 0.0, 0.1679], ["Si", 0.5, 0.75, 0.1679], ["Si", 0.75, 0.5, 0.1679], ["Si", 0.125, 0.125, 0.1259], ["Si", 0.375, 0.375, 0.1259], ["Si", 0.125, 0.625, 0.1259], ["Si", 0.375, 0.875, 0.1259], ["Si", 0.625, 0.125, 0.1259], ["Si", 0.875, 0.375, 0.1259], ["Si", 0.625, 0.625, 0.1259], ["Si", 0.875, 0.875, 0.1259], ["Si", 0.001, 0.9974, 0.0864], ["Si", 0.2587, 0.2446, 0.0842], ["Si", 0.0105, 0.4937, 0.0824], ["Si", 0.2588, 0.7391, 0.0826], ["Si", 0.5003, 0.0035, 0.0827], ["Si", 0.7458, 0.2551, 0.0827], ["Si", 0.5031, 0.5, 0.0811], ["Si", 0.7545, 0.7457, 0.0857], ["Si", 0.1444, 0.3689, 0.0408], ["Si", 0.3864, 0.1346, 0.0371], ["Si", 0.1358, 0.8764, 0.0463], ["Si", 0.3821, 0.6203, 0.0349], ["Si", 0.6299, 0.3808, 0.0359], ["Si", 0.878, 0.1257, 0.0467], ["Si", 0.6319, 0.8742, 0.0459], ["Si", 0.8768, 0.6172, 0.0433], ["Si", 0.0203, 0.2245, 0.0049], ["Si", 0.2282, 0.0233, 0.0034], ["Si", 0.9729, 0.7838, 0.0128], ["Si", 0.3087, 0.4412, 0.9948], ["Si", 0.4833, 0.2893, 0.9899], ["Si", 0.7758, 0.9829, 0.0051], ["Si", 0.5288, 0.7475, 0.9985], ["Si", 0.7372, 0.5338, 0.9938], ["Al", 0.0788, 0.5763, 0.592], ["N", 0.2021, 0.315, 0.8511], ["N", 0.3779, 0.2549, 0.527], ["N", 0.2302, 0.0984, 0.6063], ["Al", 0.5718, 0.0989, 0.8417], ["Al", 0.9703, 0.831, 0.7247], ["N", 0.0533, 0.4171, 0.9074], ["Al", 0.6191, 0.9161, 0.9338], ["Al", 0.2796, 0.0752, 0.6597], ["N", 0.2044, 0.7862, 0.4739], ["O", 0.3858, 0.6207, 0.755], ["N", 0.0999, 0.8169, 0.6822], ["B", 0.719, 0.5875, 0.8029], ["N", 0.0482, 0.8118, 0.9135], ["Al", 0.2087, 0.9324, 0.7215], ["N", 0.0939, 0.6033, 0.9525], ["Al", 0.2528, 0.7129, 0.5603], ["O", 0.2045, 0.2426, 0.4751], ["O", 0.759, 0.575, 0.8436], ["Al", 0.1852, 0.8665, 0.8846], ["N", 0.253, 0.2118, 0.9248], ["N", 0.3898, 0.7109, 0.5291], ["O", 0.474, 0.6662, 0.6382], ["N", 0.3973, 0.0901, 0.8326], ["Al", 0.4748, 0.5174, 0.7856], ["Al", 0.2831, 0.1529, 0.8722], ["O", 0.1834, 0.0276, 0.8857], ["Al", 0.7447, 0.9161, 0.7851], ["O", 0.7188, 0.0835, 0.5111], ["B", 0.3251, 0.3682, 0.8478], ["B", 0.6558, 0.8326, 0.49], ["O", 0.5048, 0.2669, 0.5901], ["Al", 0.3499, 0.154, 0.7799], ["N", 0.7412, 0.7962, 0.6246], ["B", 0.2942, 0.5715, 0.7335], ["B", 0.8374, 0.3104, 0.4821], ["N", 0.4878, 0.8463, 0.9593], ["N", 0.9526, 0.8932, 0.6077], ["B", 0.6146, 0.0248, 0.5222], ["Al", 0.38, 0.8548, 0.4985], ["B", 0.1395, 0.8619, 0.7968], ["B", 0.1491, 0.5173, 0.5028], ["N", 0.1681, 0.8575, 0.5717], ["B", 0.1329, 0.4885, 0.9343], ["N", 0.2103, 0.8468, 0.8295], ["N", 0.4422, 0.4602, 0.5617], ["B", 0.92, 0.1718, 0.8906], ["O", 0.6938, 0.0398, 0.965], ["N", 0.3594, 0.4082, 0.8069], ["N", 0.6181, 0.0967, 0.6209], ["N", 0.9478, 0.8185, 0.5111], ["B", 0.5555, 0.1527, 0.5892], ["B", 0.828, 0.1267, 0.5284], ["Al", 0.0797, 0.2657, 0.8107], ["Al", 0.6827, 0.9496, 0.6403], ["N", 0.2127, 0.2538, 0.7702], ["N", 0.8275, 0.4666, 0.5753], ["Al", 0.0579, 0.1528, 0.4913], ["Al", 0.0063, 0.916, 0.5516], ["Al", 0.6287, 0.7102, 0.6576], ["B", 0.5588, 0.7613, 0.7991], ["N", 0.757, 0.1618, 0.7232], ["B", 0.0923, 0.3254, 0.8787], ["N", 0.8945, 0.3561, 0.4418], ["Al", 0.4734, 0.5129, 0.6132], ["O", 0.5321, 0.0971, 0.5475], ["N", 0.9008, 0.2143, 0.5043], ["Al", 0.6114, 0.1069, 0.747], ["N", 0.2545, 0.4402, 0.945], ["N", 0.931, 0.6699, 0.602], ["O", 0.597, 0.6287, 0.892], ["B", 0.4477, 0.1529, 0.7082], ["N", 0.3437, 0.9042, 0.6766], ["B", 0.8848, 0.3795, 0.8118], ["O", 0.639, 0.4808, 0.617], ["N", 0.9875, 0.4264, 0.7962], ["Al", 0.1106, 0.1099, 0.9273], ["N", 0.808, 0.253, 0.8983], ["Al", 0.0701, 0.708, 0.4951], ["O", 0.2801, 0.9393, 0.9656], ["Al", 0.7018, 0.1957, 0.6644], ["N", 0.8095, 0.0475, 0.6631], ["Al", 0.3295, 0.7332, 0.6574], ["B", 0.5432, 0.3382, 0.7289], ["N", 0.8869, 0.8828, 0.9859], ["N", 0.0145, 0.2252, 0.8643], ["N", 0.6431, 0.6554, 0.9812], ["O", 0.1595, 0.0772, 0.6998], ["O", 0.4704, 0.8233, 0.8185], ["O", 0.2491, 0.4543, 0.7412], ["B", 0.8647, 0.5753, 0.5865], ["Al", 0.4054, 0.5483, 0.5162], ["N", 0.8915, 0.8781, 0.4359], ["N", 0.5857, 0.6271, 0.8124], ["B", 0.1147, 0.6936, 0.7023], ["O", 0.9336, 0.2972, 0.9731], ["B", 0.4054, 0.123, 0.5273], ["Al", 0.8965, 0.3884, 0.9302], ["N", 0.7179, 0.3568, 0.4897], ["N", 0.2614, 0.4465, 0.5023], ["N", 0.6755, 0.5899, 0.6943], ["Al", 0.8171, 0.1778, 0.7784], ["O", 0.9835, 0.1759, 0.7736], ["N", 0.525, 0.4994, 0.4736], ["B", 0.8652, 0.7896, 0.6121], ["N", 0.7996, 0.5163, 0.9459], ["B", 0.4725, 0.9316, 0.6869], ["B", 0.733, 0.2796, 0.8608], ["Al", 0.6771, 0.1565, 0.9216], ["B", 0.4424, 0.3324, 0.5589], ["N", 0.1297, 0.6022, 0.5386], ["N", 0.7908, 0.3035, 0.8201], ["N", 0.7963, 0.3466, 0.6438], ["Al", 0.715, 0.6584, 0.9281], ["N", 0.3726, 0.4275, 0.6499], ["N", 0.4027, 0.8661, 0.4394], ["N", 0.5642, 0.3203, 0.6832], ["N", 0.6034, 0.2554, 0.866], ["N", 0.5452, 0.2574, 0.9407], ["Al", 0.9067, 0.0565, 0.6169], ["O", 0.0861, 0.0573, 0.5339], ["Al", 0.9423, 0.5432, 0.7582], ["N", 0.1077, 0.1069, 0.9855], ["Al", 0.0928, 0.2046, 0.7297], ["Al", 0.9739, 0.3335, 0.6492], ["N", 0.7428, 0.7657, 0.4714], ["N", 0.0107, 0.1921, 0.62], ["B", 0.2834, 0.32, 0.5029], ["O", 0.6342, 0.8084, 0.7704], ["N", 0.0122, 0.6579, 0.7269], ["Al", 0.6708, 0.4431, 0.6696], ["B", 0.2983, 0.3303, 0.9216], ["B", 0.677, 0.5397, 0.7347], ["O", 0.3156, 0.9963, 0.7631], ["N", 0.3957, 0.3484, 0.887], ["O", 0.7776, 0.8726, 0.8372], ["B", 0.7281, 0.9008, 0.8741], ["N", 0.0582, 0.5465, 0.4706], ["O", 0.0653, 0.0695, 0.4465], ["B", 0.2734, 0.3749, 0.7735], ["B", 0.1225, 0.1551, 0.611], ["Al", 0.2266, 0.0077, 0.557], ["B", 0.8713, 0.8301, 0.4773], ["N", 0.7751, 0.567, 0.7654], ["B", 0.3631, 0.8668, 0.9436], ["B", 0.6262, 0.4295, 0.4831], ["N", 0.238, 0.6307, 0.6969], ["N", 0.7561, 0.8273, 0.9128], ["N", 0.5752, 0.9087, 0.5069], ["B", 0.4269, 0.3196, 0.6664], ["N", 0.2175, 0.6608, 0.6173], ["N", 0.64, 0.0057, 0.8852], ["O", 0.3745, 0.3537, 0.4286], ["O", 0.0819, 0.4541, 0.6299], ["B", 0.0691, 0.7034, 0.9322], ["O", 0.0247, 0.3148, 0.6992], ["N", 0.5856, 0.4443, 0.7496], ["N", 0.4821, 0.2259, 0.7467], ["N", 0.8393, 0.9383, 0.7354], ["Al", 0.9114, 0.9044, 0.9279], ["Al", 0.3532, 0.9277, 0.813], ["B", 0.5142, 0.2973, 0.8983], ["N", 0.9422, 0.0654, 0.9145], ["B", 0.8122, 0.0414, 0.7085], ["B", 0.6376, 0.6108, 0.8548], ["O", 0.5715, 0.8626, 0.6725], ["N", 0.3432, 0.0162, 0.5178], ["O", 0.3249, 0.8224, 0.9074], ["N", 0.3718, 0.2026, 0.6769], ["Al", 0.2261, 0.5073, 0.6532], ["N", 0.0908, 0.8849, 0.7606], ["Al", 0.1004, 0.8156, 0.6238], ["N", 0.5077, 0.0369, 0.7095], ["O", 0.8628, 0.0646, 0.5631], ["N", 0.6801, 0.0725, 0.7968], ["B", 0.7551, 0.4222, 0.6082]]}, "structure_after_r2scan": {"lattice_angstrom": [[10.88, 0.0, 0.0], [0.0, 10.88, 0.0], [0.0, 0.0, 32.395]], "sites_fractional": [["Si", 0.9836, 0.9849, 0.4147], ["Si", 0.2498, 0.2612, 0.4226], ["Si", 0.9911, 0.4764, 0.4276], ["Si", 0.2586, 0.7862, 0.4272], ["Si", 0.4695, 0.9612, 0.4091], ["Si", 0.7597, 0.2929, 0.4161], ["Si", 0.4652, 0.4677, 0.4211], ["Si", 0.7718, 0.7772, 0.4162], ["Si", 0.1165, 0.373, 0.3796], ["Si", 0.3627, 0.1224, 0.3796], ["Si", 0.125, 0.8737, 0.3761], ["Si", 0.3592, 0.6267, 0.3849], ["Si", 0.614, 0.3868, 0.3748], ["Si", 0.8601, 0.1268, 0.3792], ["Si", 0.6289, 0.8731, 0.374], ["Si", 0.8781, 0.6176, 0.3826], ["Si", 0.9948, 0.2467, 0.337], ["Si", 0.2467, 0.9969, 0.3346], ["Si", 0.9986, 0.7438, 0.3369], ["Si", 0.2472, 0.4984, 0.3379], ["Si", 0.4959, 0.245, 0.3365], ["Si", 0.7491, 0.0031, 0.334], ["Si", 0.4912, 0.7408, 0.3379], ["Si", 0.752, 0.5052, 0.3359], ["Si", 0.125, 0.125, 0.2939], ["Si", 0.375, 0.375, 0.2939], ["Si", 0.125, 0.625, 0.2939], ["Si", 0.375, 0.875, 0.2939], ["Si", 0.625, 0.125, 0.2939], ["Si", 0.875, 0.375, 0.2939], ["Si", 0.625, 0.625, 0.2939], ["Si", 0.875, 0.875, 0.2939], ["Si", 0.0, 0.0, 0.2519], ["Si", 0.25, 0.25, 0.2519], ["Si", 0.0, 0.5, 0.2519], ["Si", 0.25, 0.75, 0.2519], ["Si", 0.5, 0.0, 0.2519], ["Si", 0.75, 0.25, 0.2519], ["Si", 0.5, 0.5, 0.2519], ["Si", 0.75, 0.75, 0.2519], ["Si", 0.125, 0.375, 0.2099], ["Si", 0.375, 0.125, 0.2099], ["Si", 0.125, 0.875, 0.2099], ["Si", 0.375, 0.625, 0.2099], ["Si", 0.625, 0.375, 0.2099], ["Si", 0.875, 0.125, 0.2099], ["Si", 0.625, 0.875, 0.2099], ["Si", 0.875, 0.625, 0.2099], ["Si", 0.0, 0.25, 0.1679], ["Si", 0.25, 0.0, 0.1679], ["Si", 0.0, 0.75, 0.1679], ["Si", 0.25, 0.5, 0.1679], ["Si", 0.5, 0.25, 0.1679], ["Si", 0.75, 0.0, 0.1679], ["Si", 0.5, 0.75, 0.1679], ["Si", 0.75, 0.5, 0.1679], ["Si", 0.125, 0.125, 0.1259], ["Si", 0.375, 0.375, 0.1259], ["Si", 0.125, 0.625, 0.1259], ["Si", 0.375, 0.875, 0.1259], ["Si", 0.625, 0.125, 0.1259], ["Si", 0.875, 0.375, 0.1259], ["Si", 0.625, 0.625, 0.1259], ["Si", 0.875, 0.875, 0.1259], ["Si", 0.9996, 0.9979, 0.0861], ["Si", 0.257, 0.2453, 0.0839], ["Si", 0.008, 0.4952, 0.0826], ["Si", 0.2569, 0.7415, 0.0825], ["Si", 0.4987, 0.0047, 0.0827], ["Si", 0.7443, 0.2568, 0.0824], ["Si", 0.5023, 0.5016, 0.0811], ["Si", 0.7538, 0.747, 0.0855], ["Si", 0.1424, 0.3725, 0.0412], ["Si", 0.3844, 0.1353, 0.0369], ["Si", 0.1329, 0.8771, 0.0457], ["Si", 0.38, 0.6231, 0.0351], ["Si", 0.6266, 0.382, 0.0353], ["Si", 0.8758, 0.1263, 0.0466], ["Si", 0.6309, 0.8766, 0.0462], ["Si", 0.8746, 0.618, 0.0428], ["Si", 0.0182, 0.2289, 0.0048], ["Si", 0.226, 0.0247, 0.003], ["Si", 0.9716, 0.783, 0.0118], ["Si", 0.3045, 0.4467, 0.9953], ["Si", 0.4769, 0.2912, 0.9901], ["Si", 0.7741, 0.9847, 0.0047], ["Si", 0.5258, 0.7513, 0.9988], ["Si", 0.7329, 0.5368, 0.9936], ["Al", 0.0712, 0.5737, 0.5918], ["N", 0.1956, 0.321, 0.8515], ["N", 0.3759, 0.2496, 0.5261], ["N", 0.2237, 0.0884, 0.6069], ["Al", 0.5658, 0.1022, 0.8416], ["Al", 0.9644, 0.8293, 0.7246], ["N", 0.0472, 0.4235, 0.9079], ["Al", 0.6152, 0.9196, 0.9339], ["Al", 0.2732, 0.0706, 0.6608], ["N", 0.1973, 0.7811, 0.4738], ["O", 0.3784, 0.62, 0.7541], ["N", 0.0903, 0.8143, 0.6807], ["B", 0.7115, 0.5853, 0.8031], ["N", 0.044, 0.8148, 0.9128], ["Al", 0.2039, 0.9314, 0.7229], ["N", 0.0903, 0.6095, 0.954], ["Al", 0.2499, 0.7039, 0.5599], ["O", 0.2017, 0.237, 0.4741], ["O", 0.7513, 0.5745, 0.8438], ["Al", 0.1822, 0.8698, 0.8846], ["N", 0.2447, 0.2183, 0.9248], ["N", 0.3844, 0.7026, 0.526], ["O", 0.467, 0.6641, 0.6372], ["N", 0.3914, 0.0929, 0.8329], ["Al", 0.4666, 0.5174, 0.7852], ["Al", 0.2791, 0.1578, 0.8724], ["O", 0.1819, 0.0309, 0.8856], ["Al", 0.7395, 0.9174, 0.7851], ["O", 0.7226, 0.0695, 0.5086], ["B", 0.3188, 0.3715, 0.848], ["B", 0.6487, 0.8272, 0.4881], ["O", 0.5022, 0.261, 0.5891], ["Al", 0.3428, 0.1553, 0.7802], ["N", 0.7348, 0.7923, 0.6239], ["B", 0.2855, 0.5701, 0.733], ["B", 0.8398, 0.2989, 0.4782], ["N", 0.4837, 0.8502, 0.9597], ["N", 0.9434, 0.8934, 0.6037], ["B", 0.6141, 0.0194, 0.5204], ["Al", 0.3792, 0.8521, 0.4982], ["B", 0.1344, 0.8586, 0.797], ["B", 0.1478, 0.5098, 0.502], ["N", 0.1656, 0.8486, 0.5706], ["B", 0.1265, 0.4935, 0.9351], ["N", 0.2062, 0.8457, 0.8296], ["N", 0.4422, 0.4549, 0.5609], ["B", 0.9141, 0.1757, 0.8914], ["O", 0.6911, 0.0423, 0.9652], ["N", 0.3533, 0.4077, 0.8066], ["N", 0.607, 0.0887, 0.6213], ["N", 0.9421, 0.8061, 0.5098], ["B", 0.5524, 0.1467, 0.5888], ["B", 0.8191, 0.1305, 0.5292], ["Al", 0.072, 0.2689, 0.8113], ["Al", 0.6764, 0.9449, 0.6407], ["N", 0.2046, 0.2539, 0.7707], ["N", 0.8134, 0.4654, 0.5728], ["Al", 0.0546, 0.1464, 0.4924], ["Al", 0.0106, 0.898, 0.5497], ["Al", 0.6225, 0.7067, 0.6571], ["B", 0.5541, 0.7616, 0.7989], ["N", 0.7481, 0.1611, 0.7226], ["B", 0.0873, 0.3304, 0.8795], ["N", 0.8884, 0.3602, 0.4406], ["Al", 0.4679, 0.5097, 0.6129], ["O", 0.5344, 0.095, 0.5451], ["N", 0.8981, 0.2131, 0.5037], ["Al", 0.6031, 0.1073, 0.747], ["N", 0.2488, 0.4456, 0.9455], ["N", 0.9232, 0.6663, 0.5999], ["O", 0.5903, 0.634, 0.8918], ["B", 0.4403, 0.1506, 0.7079], ["N", 0.3376, 0.9, 0.6774], ["B", 0.8768, 0.3806, 0.8119], ["O", 0.6322, 0.4804, 0.617], ["N", 0.9803, 0.4264, 0.7963], ["Al", 0.1041, 0.1138, 0.9258], ["N", 0.8018, 0.2568, 0.899], ["Al", 0.0651, 0.6975, 0.4945], ["O", 0.2762, 0.9419, 0.9649], ["Al", 0.6936, 0.1922, 0.6641], ["N", 0.8027, 0.0444, 0.6628], ["Al", 0.3226, 0.7299, 0.6576], ["B", 0.5348, 0.3374, 0.7283], ["N", 0.8845, 0.8847, 0.9859], ["N", 0.0106, 0.2283, 0.8657], ["N", 0.6387, 0.6584, 0.9814], ["O", 0.1527, 0.0749, 0.7006], ["O", 0.4674, 0.8272, 0.8178], ["O", 0.2395, 0.454, 0.7415], ["B", 0.8542, 0.5731, 0.5841], ["Al", 0.4045, 0.5385, 0.5149], ["N", 0.887, 0.8745, 0.4354], ["N", 0.5781, 0.6267, 0.8121], ["B", 0.1053, 0.6909, 0.7009], ["O", 0.9315, 0.3031, 0.9736], ["B", 0.4044, 0.1175, 0.5272], ["Al", 0.8911, 0.3927, 0.9303], ["N", 0.7004, 0.3056, 0.4704], ["N", 0.2613, 0.4404, 0.5005], ["N", 0.6696, 0.5873, 0.6938], ["Al", 0.8097, 0.178, 0.778], ["O", 0.9759, 0.1758, 0.774], ["N", 0.526, 0.4807, 0.4714], ["B", 0.857, 0.7875, 0.6098], ["N", 0.7931, 0.5198, 0.9453], ["B", 0.4669, 0.928, 0.6876], ["B", 0.7272, 0.2829, 0.8612], ["Al", 0.6716, 0.1594, 0.9218], ["B", 0.4406, 0.3269, 0.5584], ["N", 0.1263, 0.5933, 0.5381], ["N", 0.7849, 0.3022, 0.8204], ["N", 0.7898, 0.3445, 0.6426], ["Al", 0.7092, 0.6617, 0.9278], ["N", 0.3645, 0.4234, 0.6483], ["N", 0.3966, 0.8621, 0.4385], ["N", 0.556, 0.3189, 0.6825], ["N", 0.597, 0.2592, 0.8658], ["N", 0.5386, 0.258, 0.9407], ["Al", 0.899, 0.058, 0.6165], ["O", 0.0756, 0.0481, 0.5346], ["Al", 0.9351, 0.5428, 0.758], ["N", 0.1077, 0.113, 0.9849], ["Al", 0.0849, 0.203, 0.7304], ["Al", 0.9669, 0.3309, 0.6497], ["N", 0.7361, 0.7599, 0.4698], ["N", 0.008, 0.1894, 0.6214], ["B", 0.2821, 0.3139, 0.5018], ["O", 0.6324, 0.8061, 0.7706], ["N", 0.0029, 0.6556, 0.7255], ["Al", 0.6645, 0.4401, 0.6693], ["B", 0.2925, 0.3364, 0.9221], ["B", 0.6694, 0.5395, 0.7345], ["O", 0.3078, 0.9973, 0.7638], ["N", 0.3894, 0.3521, 0.8873], ["O", 0.7731, 0.8774, 0.8374], ["B", 0.723, 0.9048, 0.8742], ["N", 0.0568, 0.5392, 0.4699], ["O", 0.0586, 0.0656, 0.4473], ["B", 0.265, 0.3752, 0.7738], ["B", 0.1175, 0.1484, 0.612], ["Al", 0.2209, 0.0021, 0.5576], ["B", 0.8665, 0.8241, 0.4764], ["N", 0.767, 0.5631, 0.7654], ["B", 0.36, 0.8688, 0.9433], ["B", 0.6153, 0.3955, 0.4745], ["N", 0.2296, 0.6275, 0.6961], ["N", 0.7508, 0.8304, 0.9127], ["N", 0.5694, 0.9043, 0.5054], ["B", 0.4193, 0.3164, 0.6656], ["N", 0.2116, 0.6557, 0.6165], ["N", 0.6353, 0.0104, 0.8854], ["O", 0.3702, 0.3509, 0.4266], ["O", 0.0732, 0.4521, 0.6296], ["B", 0.0653, 0.708, 0.9325], ["O", 0.0173, 0.3139, 0.6998], ["N", 0.5768, 0.4435, 0.7491], ["N", 0.473, 0.225, 0.7461], ["N", 0.8346, 0.9382, 0.7355], ["Al", 0.9067, 0.907, 0.9274], ["Al", 0.3479, 0.9294, 0.8136], ["B", 0.5077, 0.2995, 0.8984], ["N", 0.9364, 0.0686, 0.915], ["B", 0.8053, 0.0398, 0.7085], ["B", 0.6304, 0.6122, 0.8548], ["O", 0.5663, 0.8583, 0.6733], ["N", 0.3392, 0.0115, 0.5188], ["O", 0.322, 0.824, 0.9072], ["N", 0.3651, 0.1997, 0.6763], ["Al", 0.2185, 0.5035, 0.6528], ["N", 0.0857, 0.8799, 0.7606], ["Al", 0.0916, 0.8131, 0.6231], ["N", 0.5001, 0.0348, 0.7097], ["O", 0.8373, 0.0968, 0.5679], ["N", 0.6727, 0.0739, 0.7965], ["B", 0.7473, 0.4202, 0.6073]]}, "definitions": "The barrier for holes is the channel's valence edge less the insulator's, and that for electrons is the insulator's conduction edge less the channel's. By our own rule, the glass's valence edge passes over one filled level for every 20 anions, which in oxides usually puts it 0.2 to 0.7 eV under the highest, and with nitrogen can put it further. Its conduction edge passes over up to as many empty levels that are spread over fewer than ten atoms.", "run_times": ["r²SCAN and HSE06 on the channel's crystal in our DFT code (8 atoms): 26 s on 16 vCPUs (Intel Xeon).", "melt, quench and vibrations of the glass with PET-MAD, 6 runs (139 atoms): 1,760 to 4,435 s each on 4 vCPUs (AMD EPYC, Intel Xeon).", "r²SCAN relaxation of the glass in our DFT code, 6 runs (139 atoms): 171 to 433 s each on 16 vCPUs (AMD EPYC, Intel Xeon).", "levels of the glass in our DFT code, once with HSE06 and twice with dielectric-dependent PBE0, 6 runs (139 atoms): 123 to 656 s each on 16 vCPUs (AMD EPYC, Intel Xeon).", "melt and quench of the insulator on the channel with PET-MAD, 10 runs (264 atoms): 1,373 to 1,702 s each on 16 vCPUs (AMD EPYC, Intel Xeon).", "r²SCAN relaxation of the stack in our DFT code, 10 runs (264 atoms): 94 to 337 s each on 16 vCPUs (AMD EPYC, Intel Xeon)."]}